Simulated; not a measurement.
{"formula": "Lu2O3", "space_group": "Ia-3", "property": "the elastic constants, and the bulk, shear and Young's moduli, in a hybrid", "method": {"name": "small strains in a hybrid, starting from the crystal as relaxed in r²SCANh", "program": "dft", "run_in": "r²SCANh", "as_run": ["The DFT code strained the relaxed crystal in r²SCANh. Its stresses are corrected for a coarse k-mesh by runs of r²SCAN."], "in_general": "The crystal is strained slightly along each independent direction, in the hybrid that relaxed it and its own magnetic order. Each cell's atoms are relaxed on a coarse k-mesh, and r²SCAN's change of stress on a fine one corrects for that, except in a magnetic or correlated insulator, or where a strain nearly closes r²SCAN's gap. The moduli are Hill's means at 0 K. The DFT code relaxes the crystal and each strained cell's atoms, and gives the stresses. Our own scripts combine them and fit the constants."}, "notes": ["The DFT code strained the relaxed crystal in r²SCANh. Its stresses are corrected for a coarse k-mesh by runs of r²SCAN."], "values": {"bulk_modulus_in_GPa": 166, "shear_modulus_in_GPa": 76, "Young's_modulus_in_GPa": 198}, "structure": {"cell": {"a": 10.355}, "sites": [["Lu", "8a", 0, 0, 0], ["Lu", "24d", 0.2832, 0, 0.25], ["O", "48e", 0.0975, 0.1416, 0.63]], "relaxed_in": "r²SCANh", "starting_structure": "a published one from the Crystallography Open Database, whose coordinates are uncertain"}, "notes_on_the_results": {"notes": ["Elastic constants in GPa (atoms relaxed under strains of about 1%): C₁₁ = 252, C₁₂ = 122, C₄₄ = 85.2.", "A polycrystal, by Hill's mean: bulk modulus 166 GPa, shear modulus 76.3 GPa, Young's modulus 198 GPa, Poisson's ratio 0.30.", "Held at r²SCANh's lattice and not its own, and with its atoms relaxed, r²SCAN gives a bulk modulus of 164 GPa and a shear modulus of 74.8 GPa."]}, "run_times": {"this_calculation": ["r²SCAN relaxation in a fixed cell for the elastic constants, 3 runs (40 atoms, 32 k-points, 4 steps): 17 to 82 s each on 16 vCPUs, summing to 3.0 min.", "r²SCANh relaxation in a fixed cell for the elastic constants, 2 runs (40 atoms, 2×2×2 k-mesh): 49 s (2 steps) and 57 s (3 steps) on 16 vCPUs (Intel Xeon).", "r²SCAN single point for the elastic constants, 2 runs (40 atoms, 2×2×2 k-mesh): 20 to 21 s each on 4 vCPUs (AMD EPYC).", "r²SCAN single point for the elastic constants, 2 runs (40 atoms, 32 k-points): 12 s each on 16 vCPUs (AMD EPYC).", "Together these used 86 vCPU-minutes."]}}